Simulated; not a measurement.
{"material": "amorphous Nb₀.₆Si₀.₄O₂.₃ on Ge", "family": "amorphous insulators on silicon, germanium and other cubic channels", "design": {"channel": "Ge", "host": "Nb", "guest": "Si", "share": 0.4, "nitrogen": 0}, "what": "one periodic stack of amorphous Nb₀.₆Si₀.₄O₂.₃ and Ge(001), with two interfaces", "formula": "Nb24Ge88O108Si16", "method": "A stack is periodic, with two abrupt interfaces on Ge(001), and has no native oxide, interlayer, hydrogen or fixed charge. The insulator has just enough extra anions to take the electrons of the faces' cut bonds. The insulator was melted and quenched between the faces by the learned potential PET-MAD, with every mass set to 25 u, under restraints that keep the channel whole, its back bonds free of anions, the anions apart and the film unpolarised. Then r²SCAN relaxed it for up to about eight steps at one k-point, with the channel's inner planes held, and lined up the two sides by the potentials at their atoms. The insulator's edges are medians over 6 cells of the glass alone, which PET-MAD quenched and r²SCAN relaxed. They are from PBE0 with 1/ε∞ of exact exchange, in one snapshot of PET-MAD's zero-point and 300 K vibrations. The channel's edges are HSE06's at r²SCAN's lattice, with the valence edge raised as spin–orbit coupling raises r²SCAN's. The code is our DFT code, but for the channel's lattice and spin–orbit shift and the glass's ε∞, which are VASP's.", "check_against_measurements": {"summary": "This method failed its check, against internal photoemission from one group on 12 channels and photoemission from seven groups on silicon. Between channels, a change in the insulator's conduction edge over the channel's valence edge was 0.68 eV off (root mean square), where 0.5 was allowed and predicting no change gives 0.70. A change of insulator was 0.69 eV off for electrons, against 0.64, and 0.87 for holes, against 0.92. Without silica, both were about twice as far off as predicting no change. Against internal photoemission, the conduction edges of insulators other than silica lay 0.5 eV too low on silicon, on average, and 0.5 eV too high on germanium. Barriers for holes were 0.7 eV too high on average, and Al₂O₃'s and HfO₂'s on silicon 0.9 to 2.3 eV too high. Nine of the alloy channels weren't compared, SiGe among them. The channel's gap, which the barrier for electrons subtracts, is unchecked, as are the density, the permittivity and the bonds.", "properties": {}}, "caveats": ["The potential feels no long-range field, and it sets where the ions near the interface end up, and so the interface's dipole. Melting eight pairs again in r²SCAN moved their mean barriers by up to 0.7 eV, and the standard errors leave that out.", "A stack has a gap if r²SCAN gives it over 0.3 eV at its one k-point. The others are averaged in, and the mean is unsound if they are the majority.", "By our own rule, a cell is partly crystallised if its cations' strongest Bragg peak is over half a perfect crystal's. Glassy ones have 0.15 to 0.4 of it, and some lie between.", "The hybrid's gaps of these glasses can miss those of real films by about 2 eV either way. Silica's is 9.9 eV against a measured 8.9 (Afanas'ev and Stesmans, 2000)."], "this_stack": {"electron_barrier_ev": 2.217, "hole_barrier_ev": 3.303, "r2scan_gap_at_one_k_point_ev": 0.79}, "mean_of_all_stacks": {"electron_barrier_ev": 1.628, "hole_barrier_ev": 3.892, "percent_with_a_gap": 80.0}, "partly_crystallised": false, "strongest_bragg_peak_of_the_cations": 0.345, "mean_atom_of_the_channel_faces": {"bonds_to_insulator_anions": 2.0, "bonds_to_insulator_cations": 0.0, "bonds_along_the_face": 0.0, "share_with_under_four_bonds": 0.0}, "largest_force_left_ev_angstrom": 0.164, "quench_ps": 13.8, "structure_from_learned_potential": {"lattice_angstrom": [[11.361, 0.0, 0.0], [0.0, 11.361, 0.0], [0.0, 0.0, 35.867]], "sites_fractional": [["Ge", 0.0132, 0.0417, 0.4007], ["Ge", 0.2194, 0.2485, 0.3938], ["Ge", 0.0407, 0.5325, 0.3999], ["Ge", 0.263, 0.7446, 0.3939], ["Ge", 0.5068, 0.0323, 0.3858], ["Ge", 0.7306, 0.2202, 0.3977], ["Ge", 0.4878, 0.5184, 0.3969], ["Ge", 0.6825, 0.7435, 0.4011], ["Ge", 0.1128, 0.384, 0.3537], ["Ge", 0.3623, 0.1439, 0.3534], ["Ge", 0.1236, 0.8854, 0.363], ["Ge", 0.3765, 0.6281, 0.3501], ["Ge", 0.6185, 0.3756, 0.3625], ["Ge", 0.8745, 0.1283, 0.3553], ["Ge", 0.6176, 0.8815, 0.3519], ["Ge", 0.869, 0.6424, 0.3683], ["Ge", 0.9966, 0.2518, 0.3156], ["Ge", 0.2474, 0.0002, 0.3183], ["Ge", 0.9982, 0.7543, 0.322], ["Ge", 0.2481, 0.4984, 0.3153], ["Ge", 0.5023, 0.2573, 0.3172], ["Ge", 0.754, 0.0004, 0.3159], ["Ge", 0.5014, 0.7523, 0.3135], ["Ge", 0.7528, 0.5036, 0.323], ["Ge", 0.125, 0.125, 0.2772], ["Ge", 0.375, 0.375, 0.2772], ["Ge", 0.125, 0.625, 0.2772], ["Ge", 0.375, 0.875, 0.2772], ["Ge", 0.625, 0.125, 0.2772], ["Ge", 0.875, 0.375, 0.2772], ["Ge", 0.625, 0.625, 0.2772], ["Ge", 0.875, 0.875, 0.2772], ["Ge", 0.0, 0.0, 0.2376], ["Ge", 0.25, 0.25, 0.2376], ["Ge", 0.0, 0.5, 0.2376], ["Ge", 0.25, 0.75, 0.2376], ["Ge", 0.5, 0.0, 0.2376], ["Ge", 0.75, 0.25, 0.2376], ["Ge", 0.5, 0.5, 0.2376], ["Ge", 0.75, 0.75, 0.2376], ["Ge", 0.125, 0.375, 0.198], ["Ge", 0.375, 0.125, 0.198], ["Ge", 0.125, 0.875, 0.198], ["Ge", 0.375, 0.625, 0.198], ["Ge", 0.625, 0.375, 0.198], ["Ge", 0.875, 0.125, 0.198], ["Ge", 0.625, 0.875, 0.198], ["Ge", 0.875, 0.625, 0.198], ["Ge", 0.0, 0.25, 0.1584], ["Ge", 0.25, 0.0, 0.1584], ["Ge", 0.0, 0.75, 0.1584], ["Ge", 0.25, 0.5, 0.1584], ["Ge", 0.5, 0.25, 0.1584], ["Ge", 0.75, 0.0, 0.1584], ["Ge", 0.5, 0.75, 0.1584], ["Ge", 0.75, 0.5, 0.1584], ["Ge", 0.125, 0.125, 0.1188], ["Ge", 0.375, 0.375, 0.1188], ["Ge", 0.125, 0.625, 0.1188], ["Ge", 0.375, 0.875, 0.1188], ["Ge", 0.625, 0.125, 0.1188], ["Ge", 0.875, 0.375, 0.1188], ["Ge", 0.625, 0.625, 0.1188], ["Ge", 0.875, 0.875, 0.1188], ["Ge", 0.0011, 0.9991, 0.0802], ["Ge", 0.2531, 0.2537, 0.0805], ["Ge", 0.0014, 0.5025, 0.0782], ["Ge", 0.2535, 0.7474, 0.0765], ["Ge", 0.5018, 0.0003, 0.0781], ["Ge", 0.7477, 0.2547, 0.0781], ["Ge", 0.5005, 0.501, 0.0773], ["Ge", 0.7513, 0.7521, 0.0795], ["Ge", 0.1371, 0.3837, 0.0408], ["Ge", 0.3872, 0.1405, 0.0411], ["Ge", 0.1286, 0.8808, 0.0396], ["Ge", 0.3789, 0.6223, 0.0343], ["Ge", 0.6358, 0.3873, 0.0364], ["Ge", 0.8795, 0.1298, 0.0425], ["Ge", 0.6327, 0.8792, 0.0392], ["Ge", 0.88, 0.6333, 0.0397], ["Ge", 0.0244, 0.2403, 0.0068], ["Ge", 0.2326, 0.0409, 0.0078], ["Ge", 0.9803, 0.7798, 0.001], ["Ge", 0.2728, 0.4721, 0.9939], ["Ge", 0.4957, 0.2781, 0.9975], ["Ge", 0.776, 0.9948, 0.0013], ["Ge", 0.5379, 0.7284, 0.0009], ["Ge", 0.7523, 0.5299, 0.9959], ["O", 0.8363, 0.4958, 0.9556], ["O", 0.9142, 0.3794, 0.608], ["Nb", 0.7015, 0.1913, 0.9267], ["O", 0.7491, 0.0659, 0.9585], ["Nb", 0.0869, 0.7054, 0.6139], ["O", 0.2187, 0.4393, 0.6631], ["O", 0.3603, 0.1731, 0.5028], ["O", 0.8755, 0.886, 0.9867], ["O", 0.3313, 0.2088, 0.6554], ["O", 0.7098, 0.7626, 0.5173], ["O", 0.7416, 0.8361, 0.8525], ["O", 0.9156, 0.6324, 0.6114], ["Nb", 0.1804, 0.9929, 0.7346], ["O", 0.476, 0.5306, 0.7481], ["O", 0.3983, 0.4352, 0.6176], ["O", 0.9382, 0.3152, 0.7955], ["O", 0.4485, 0.3272, 0.7057], ["O", 0.0813, 0.865, 0.7464], ["Si", 0.9715, 0.2119, 0.5357], ["O", 0.2459, 0.0187, 0.7817], ["Si", 0.1371, 0.7822, 0.8496], ["O", 0.2829, 0.9037, 0.7057], ["O", 0.9506, 0.1692, 0.5785], ["O", 0.2964, 0.2782, 0.5747], ["O", 0.5308, 0.8929, 0.714], ["O", 0.0291, 0.5647, 0.5272], ["Nb", 0.4533, 0.5784, 0.5959], ["Nb", 0.8951, 0.909, 0.8471], ["O", 0.8657, 0.7582, 0.7392], ["O", 0.1601, 0.6455, 0.7477], ["Si", 0.8545, 0.7581, 0.6254], ["Si", 0.9714, 0.2499, 0.6158], ["O", 0.621, 0.6005, 0.4037], ["O", 0.5442, 0.8842, 0.8228], ["O", 0.7423, 0.7786, 0.5979], ["O", 0.8584, 0.9889, 0.7079], ["O", 0.0299, 0.4537, 0.7159], ["Nb", 0.1844, 0.6144, 0.5378], ["O", 0.4731, 0.0648, 0.7766], ["Nb", 0.6786, 0.6754, 0.5626], ["O", 0.4794, 0.8146, 0.9652], ["O", 0.0734, 0.4657, 0.4433], ["O", 0.4309, 0.9737, 0.4238], ["Nb", 0.3618, 0.6358, 0.8595], ["Si", 0.9152, 0.3927, 0.9353], ["O", 0.6605, 0.7066, 0.7184], ["O", 0.1252, 0.1372, 0.9885], ["Nb", 0.6331, 0.91, 0.5071], ["O", 0.8876, 0.1469, 0.506], ["O", 0.7975, 0.5532, 0.5505], ["Nb", 0.5317, 0.9174, 0.7716], ["Nb", 0.2409, 0.4904, 0.4556], ["O", 0.9015, 0.0646, 0.8283], ["O", 0.4016, 0.6742, 0.9112], ["O", 0.5196, 0.7039, 0.5591], ["O", 0.2422, 0.5298, 0.8791], ["Nb", 0.9103, 0.403, 0.7497], ["Si", 0.1698, 0.4486, 0.9092], ["O", 0.1014, 0.7014, 0.8145], ["O", 0.6902, 0.6597, 0.7966], ["O", 0.1057, 0.5484, 0.5907], ["Si", 0.6025, 0.8011, 0.8549], ["O", 0.2168, 0.8048, 0.6341], ["O", 0.3179, 0.665, 0.6997], ["O", 0.0922, 0.1865, 0.8529], ["O", 0.4, 0.5238, 0.4379], ["O", 0.613, 0.5405, 0.5929], ["O", 0.1743, 0.2372, 0.7879], ["Nb", 0.9475, 0.1173, 0.7012], ["O", 0.2166, 0.3176, 0.8992], ["O", 0.0134, 0.7282, 0.9561], ["Si", 0.4093, 0.4043, 0.7415], ["O", 0.5248, 0.677, 0.8496], ["O", 0.2715, 0.339, 0.4291], ["Si", 0.0355, 0.8138, 0.9201], ["Nb", 0.0174, 0.1739, 0.805], ["Nb", 0.2555, 0.256, 0.5246], ["Nb", 0.344, 0.636, 0.7587], ["O", 0.8891, 0.261, 0.7235], ["O", 0.1226, 0.1443, 0.4146], ["O", 0.0231, 0.0969, 0.7578], ["Nb", 0.2703, 0.3268, 0.6261], ["O", 0.9287, 0.5722, 0.7704], ["O", 0.6513, 0.1335, 0.886], ["O", 0.7999, 0.215, 0.442], ["O", 0.428, 0.6835, 0.634], ["O", 0.4133, 0.7793, 0.7664], ["O", 0.2361, 0.0937, 0.9033], ["O", 0.3569, 0.765, 0.433], ["Nb", 0.755, 0.6284, 0.7547], ["O", 0.6164, 0.119, 0.407], ["O", 0.2777, 0.4607, 0.736], ["O", 0.5696, 0.2461, 0.9553], ["O", 0.3291, 0.5641, 0.559], ["O", 0.2415, 0.412, 0.5024], ["O", 0.3348, 0.581, 0.8077], ["O", 0.4722, 0.882, 0.4902], ["Nb", 0.1629, 0.541, 0.6999], ["Nb", 0.3398, 0.7965, 0.6659], ["O", 0.0766, 0.9093, 0.8467], ["Nb", 0.7313, 0.8565, 0.7076], ["O", 0.3083, 0.149, 0.7274], ["O", 0.1119, 0.273, 0.621], ["O", 0.7591, 0.4569, 0.7421], ["Si", 0.5362, 0.9779, 0.677], ["O", 0.9535, 0.3537, 0.5363], ["O", 0.9702, 0.3068, 0.9667], ["Si", 0.2541, 0.978, 0.9274], ["O", 0.9169, 0.8164, 0.8055], ["O", 0.3823, 0.3697, 0.9803], ["O", 0.0963, 0.7271, 0.8896], ["O", 0.8153, 0.7737, 0.6674], ["O", 0.6423, 0.6301, 0.9797], ["Si", 0.2176, 0.1986, 0.8745], ["O", 0.0944, 0.6425, 0.6649], ["O", 0.0232, 0.4438, 0.9096], ["O", 0.3218, 0.1885, 0.8427], ["O", 0.2033, 0.4955, 0.9511], ["O", 0.5981, 0.8093, 0.4382], ["O", 0.4106, 0.3148, 0.7767], ["O", 0.6728, 0.9562, 0.6673], ["O", 0.9337, 0.0205, 0.4427], ["O", 0.9227, 0.8756, 0.9003], ["O", 0.2823, 0.774, 0.8494], ["O", 0.1056, 0.1811, 0.5227], ["O", 0.4419, 0.9207, 0.6488], ["O", 0.7303, 0.01, 0.4763], ["O", 0.9762, 0.8324, 0.617], ["Si", 0.4523, 0.8039, 0.9211], ["O", 0.8195, 0.3092, 0.9137], ["O", 0.1786, 0.6174, 0.4091], ["O", 0.692, 0.9216, 0.7588], ["Nb", 0.3252, 0.1747, 0.7896], ["Nb", 0.9389, 0.4916, 0.5675], ["O", 0.2268, 0.6315, 0.4867], ["Si", 0.8376, 0.099, 0.4669], ["O", 0.1555, 0.7514, 0.5641], ["Nb", 0.0135, 0.7292, 0.7697], ["O", 0.5693, 0.836, 0.8977], ["O", 0.9225, 0.1793, 0.652], ["O", 0.3524, 0.8969, 0.9086], ["O", 0.102, 0.0685, 0.6922], ["Si", 0.4607, 0.8536, 0.4465], ["O", 0.3114, 0.0057, 0.9678], ["O", 0.1291, 0.9131, 0.9338], ["Si", 0.3982, 0.1964, 0.6959], ["O", 0.5094, 0.113, 0.687], ["O", 0.6198, 0.9785, 0.5489]]}, "structure_after_r2scan": {"lattice_angstrom": [[11.361, 0.0, 0.0], [0.0, 11.361, 0.0], [0.0, 0.0, 35.867]], "sites_fractional": [["Ge", 0.0122, 0.0321, 0.397], ["Ge", 0.2175, 0.2395, 0.3926], ["Ge", 0.0391, 0.5246, 0.398], ["Ge", 0.2579, 0.7358, 0.3932], ["Ge", 0.5028, 0.0233, 0.3849], ["Ge", 0.728, 0.2084, 0.3972], ["Ge", 0.4877, 0.5126, 0.3958], ["Ge", 0.6762, 0.735, 0.3999], ["Ge", 0.1146, 0.3791, 0.353], ["Ge", 0.3621, 0.1383, 0.3529], ["Ge", 0.1236, 0.8784, 0.3621], ["Ge", 0.3763, 0.6247, 0.3502], ["Ge", 0.618, 0.3685, 0.3632], ["Ge", 0.8732, 0.1249, 0.3541], ["Ge", 0.6152, 0.8751, 0.3515], ["Ge", 0.8687, 0.6377, 0.3681], ["Ge", 0.9953, 0.25, 0.3149], ["Ge", 0.2458, 0.9971, 0.3175], ["Ge", 0.9971, 0.7505, 0.321], ["Ge", 0.2474, 0.4967, 0.3147], ["Ge", 0.5009, 0.2544, 0.3167], ["Ge", 0.7513, 0.9971, 0.3154], ["Ge", 0.4987, 0.7488, 0.3127], ["Ge", 0.7501, 0.4999, 0.3228], ["Ge", 0.125, 0.125, 0.2772], ["Ge", 0.375, 0.375, 0.2772], ["Ge", 0.125, 0.625, 0.2772], ["Ge", 0.375, 0.875, 0.2772], ["Ge", 0.625, 0.125, 0.2772], ["Ge", 0.875, 0.375, 0.2772], ["Ge", 0.625, 0.625, 0.2772], ["Ge", 0.875, 0.875, 0.2772], ["Ge", 0.0, 0.0, 0.2376], ["Ge", 0.25, 0.25, 0.2376], ["Ge", 0.0, 0.5, 0.2376], ["Ge", 0.25, 0.75, 0.2376], ["Ge", 0.5, 0.0, 0.2376], ["Ge", 0.75, 0.25, 0.2376], ["Ge", 0.5, 0.5, 0.2376], ["Ge", 0.75, 0.75, 0.2376], ["Ge", 0.125, 0.375, 0.198], ["Ge", 0.375, 0.125, 0.198], ["Ge", 0.125, 0.875, 0.198], ["Ge", 0.375, 0.625, 0.198], ["Ge", 0.625, 0.375, 0.198], ["Ge", 0.875, 0.125, 0.198], ["Ge", 0.625, 0.875, 0.198], ["Ge", 0.875, 0.625, 0.198], ["Ge", 0.0, 0.25, 0.1584], ["Ge", 0.25, 0.0, 0.1584], ["Ge", 0.0, 0.75, 0.1584], ["Ge", 0.25, 0.5, 0.1584], ["Ge", 0.5, 0.25, 0.1584], ["Ge", 0.75, 0.0, 0.1584], ["Ge", 0.5, 0.75, 0.1584], ["Ge", 0.75, 0.5, 0.1584], ["Ge", 0.125, 0.125, 0.1188], ["Ge", 0.375, 0.375, 0.1188], ["Ge", 0.125, 0.625, 0.1188], ["Ge", 0.375, 0.875, 0.1188], ["Ge", 0.625, 0.125, 0.1188], ["Ge", 0.875, 0.375, 0.1188], ["Ge", 0.625, 0.625, 0.1188], ["Ge", 0.875, 0.875, 0.1188], ["Ge", 0.0021, 0.9957, 0.0806], ["Ge", 0.2537, 0.2511, 0.0807], ["Ge", 0.0013, 0.5007, 0.0791], ["Ge", 0.2534, 0.7458, 0.077], ["Ge", 0.5016, 0.9984, 0.0785], ["Ge", 0.7487, 0.2522, 0.0793], ["Ge", 0.4998, 0.4994, 0.0774], ["Ge", 0.7494, 0.7516, 0.0799], ["Ge", 0.1306, 0.3761, 0.0415], ["Ge", 0.3818, 0.1319, 0.0407], ["Ge", 0.126, 0.8738, 0.0393], ["Ge", 0.3735, 0.6173, 0.0342], ["Ge", 0.6332, 0.3801, 0.0373], ["Ge", 0.8756, 0.1231, 0.0436], ["Ge", 0.6276, 0.8741, 0.0385], ["Ge", 0.8745, 0.6267, 0.041], ["Ge", 0.0181, 0.2319, 0.008], ["Ge", 0.2268, 0.0337, 0.0071], ["Ge", 0.9751, 0.77, 0.0026], ["Ge", 0.2662, 0.461, 0.9953], ["Ge", 0.4914, 0.2707, 0.9998], ["Ge", 0.7753, 0.9867, 0.0025], ["Ge", 0.5307, 0.7228, 0.0006], ["Ge", 0.7451, 0.5241, 0.9975], ["O", 0.8259, 0.4849, 0.9571], ["O", 0.9058, 0.3447, 0.6042], ["Nb", 0.6887, 0.1771, 0.9281], ["O", 0.743, 0.0545, 0.9597], ["Nb", 0.0799, 0.6623, 0.6127], ["O", 0.2024, 0.3934, 0.6644], ["O", 0.3587, 0.1583, 0.4998], ["O", 0.8796, 0.8831, 0.9878], ["O", 0.3209, 0.168, 0.6542], ["O", 0.6869, 0.7267, 0.5137], ["O", 0.7275, 0.795, 0.8537], ["O", 0.9067, 0.591, 0.6081], ["Nb", 0.1463, 0.9534, 0.734], ["O", 0.4544, 0.4838, 0.75], ["O", 0.3811, 0.406, 0.6194], ["O", 0.9125, 0.2727, 0.7926], ["O", 0.4295, 0.2823, 0.7067], ["O", 0.0552, 0.8207, 0.7495], ["Si", 0.9688, 0.1812, 0.532], ["O", 0.2214, 0.9709, 0.7797], ["Si", 0.1235, 0.7428, 0.8508], ["O", 0.2249, 0.8565, 0.7006], ["O", 0.9475, 0.1352, 0.5743], ["O", 0.2923, 0.2485, 0.5733], ["O", 0.4508, 0.8468, 0.7129], ["O", 0.0221, 0.5335, 0.5255], ["Nb", 0.4436, 0.5503, 0.5989], ["Nb", 0.8804, 0.8681, 0.8478], ["O", 0.8472, 0.7172, 0.7398], ["O", 0.1399, 0.598, 0.7504], ["Si", 0.8475, 0.7159, 0.6216], ["Si", 0.9634, 0.2161, 0.6115], ["O", 0.6225, 0.5899, 0.4048], ["O", 0.5353, 0.8381, 0.8184], ["O", 0.738, 0.7435, 0.5941], ["O", 0.8444, 0.9487, 0.7021], ["O", 0.0098, 0.4163, 0.7156], ["Nb", 0.179, 0.5823, 0.5365], ["O", 0.4441, 0.0203, 0.7781], ["Nb", 0.6623, 0.6448, 0.5598], ["O", 0.4703, 0.8024, 0.9635], ["O", 0.0717, 0.4527, 0.4409], ["O", 0.4242, 0.9669, 0.423], ["Nb", 0.3502, 0.6018, 0.8616], ["Si", 0.8997, 0.3783, 0.937], ["O", 0.6417, 0.6715, 0.7173], ["O", 0.1189, 0.1306, 0.9888], ["Nb", 0.631, 0.8846, 0.5036], ["O", 0.8876, 0.1112, 0.503], ["O", 0.7846, 0.5212, 0.5486], ["Nb", 0.4986, 0.8715, 0.7683], ["Nb", 0.2378, 0.4737, 0.454], ["O", 0.8826, 0.0205, 0.8275], ["O", 0.3853, 0.6537, 0.9126], ["O", 0.5059, 0.6829, 0.5639], ["O", 0.2298, 0.5014, 0.8821], ["Nb", 0.8886, 0.3647, 0.7478], ["Si", 0.1542, 0.4187, 0.9107], ["O", 0.0865, 0.6545, 0.8175], ["O", 0.6686, 0.6174, 0.7955], ["O", 0.0985, 0.5082, 0.5893], ["Si", 0.5876, 0.7651, 0.8536], ["O", 0.2176, 0.7418, 0.6322], ["O", 0.2963, 0.6196, 0.7018], ["O", 0.0637, 0.1598, 0.8511], ["O", 0.3956, 0.5106, 0.4359], ["O", 0.5981, 0.5057, 0.5897], ["O", 0.1491, 0.1874, 0.7854], ["Nb", 0.9262, 0.0858, 0.696], ["O", 0.1944, 0.2876, 0.8978], ["O", 0.9961, 0.7038, 0.9587], ["Si", 0.3878, 0.3586, 0.7422], ["O", 0.5134, 0.6386, 0.8516], ["O", 0.2696, 0.3203, 0.4305], ["Si", 0.0227, 0.7843, 0.9219], ["Nb", 0.9937, 0.1332, 0.8028], ["Nb", 0.253, 0.2368, 0.5225], ["Nb", 0.3194, 0.5867, 0.7618], ["O", 0.8692, 0.2229, 0.7202], ["O", 0.1191, 0.1349, 0.4122], ["O", 0.9939, 0.051, 0.7562], ["Nb", 0.2616, 0.2886, 0.625], ["O", 0.9048, 0.53, 0.7704], ["O", 0.6386, 0.1171, 0.8876], ["O", 0.7975, 0.1944, 0.4414], ["O", 0.433, 0.645, 0.6404], ["O", 0.3848, 0.7318, 0.7691], ["O", 0.1976, 0.063, 0.9025], ["O", 0.3468, 0.7583, 0.4332], ["Nb", 0.7315, 0.5872, 0.7534], ["O", 0.6155, 0.1058, 0.4059], ["O", 0.2561, 0.4146, 0.7375], ["O", 0.5583, 0.231, 0.9572], ["O", 0.3208, 0.5403, 0.561], ["O", 0.2362, 0.3958, 0.5021], ["O", 0.3181, 0.5364, 0.8113], ["O", 0.4659, 0.8729, 0.4895], ["Nb", 0.148, 0.4995, 0.6992], ["Nb", 0.3275, 0.7559, 0.6695], ["O", 0.0608, 0.8682, 0.8457], ["Nb", 0.7372, 0.8086, 0.7052], ["O", 0.2873, 0.1032, 0.7264], ["O", 0.1032, 0.2361, 0.6188], ["O", 0.7365, 0.4173, 0.7402], ["Si", 0.5024, 0.9294, 0.6789], ["O", 0.9421, 0.3214, 0.5322], ["O", 0.9509, 0.2916, 0.9688], ["Si", 0.2345, 0.9546, 0.9276], ["O", 0.8986, 0.7659, 0.8077], ["O", 0.3833, 0.3678, 0.9827], ["O", 0.0837, 0.6958, 0.8919], ["O", 0.8068, 0.7244, 0.664], ["O", 0.6356, 0.6233, 0.9808], ["Si", 0.1883, 0.1679, 0.8731], ["O", 0.0779, 0.5998, 0.6647], ["O", 0.0086, 0.4239, 0.9109], ["O", 0.2934, 0.1486, 0.8421], ["O", 0.1885, 0.4599, 0.953], ["O", 0.5879, 0.7998, 0.4366], ["O", 0.3865, 0.2675, 0.7771], ["O", 0.6356, 0.8902, 0.6711], ["O", 0.9316, 0.9996, 0.4379], ["O", 0.911, 0.8447, 0.9011], ["O", 0.2684, 0.7385, 0.8499], ["O", 0.1051, 0.1592, 0.5195], ["O", 0.4128, 0.8856, 0.6467], ["O", 0.7295, 0.9805, 0.4717], ["O", 0.9694, 0.791, 0.6166], ["Si", 0.4358, 0.7852, 0.92], ["O", 0.8027, 0.2977, 0.9152], ["O", 0.1753, 0.6084, 0.4087], ["O", 0.6498, 0.8845, 0.7488], ["Nb", 0.3034, 0.127, 0.7892], ["Nb", 0.9268, 0.4582, 0.5637], ["O", 0.2244, 0.6118, 0.4867], ["Si", 0.8351, 0.0727, 0.4633], ["O", 0.1414, 0.716, 0.5631], ["Nb", 0.9978, 0.6823, 0.7727], ["O", 0.5476, 0.8153, 0.8942], ["O", 0.9067, 0.146, 0.647], ["O", 0.333, 0.8757, 0.9079], ["O", 0.0821, 0.0476, 0.6915], ["Si", 0.4519, 0.8466, 0.4455], ["O", 0.2979, 0.9948, 0.966], ["O", 0.1163, 0.8814, 0.9373], ["Si", 0.3797, 0.1519, 0.6958], ["O", 0.4925, 0.0671, 0.6892], ["O", 0.6311, 0.9506, 0.546]]}, "definitions": "The barrier for holes is the channel's valence edge less the insulator's, and that for electrons is the insulator's conduction edge less the channel's. By our own rule, the glass's valence edge passes over one filled level for every 20 anions, which in oxides usually puts it 0.2 to 0.7 eV under the highest, and with nitrogen can put it further. Its conduction edge passes over up to as many empty levels that are spread over fewer than ten atoms.", "run_times": ["r²SCAN and HSE06 on the channel's crystal in our DFT code (8 atoms): 44 s on 16 vCPUs (Intel Xeon).", "melt, quench and vibrations of the glass with PET-MAD, 6 runs (99 atoms): 994 to 1,351 s each on 4 vCPUs (Intel Xeon).", "r²SCAN relaxation of the glass in our DFT code, 6 runs (99 atoms): 236 to 1,451 s each on 16 vCPUs (AMD EPYC, Intel Xeon).", "levels of the glass in our DFT code, once with HSE06 and twice with dielectric-dependent PBE0, 6 runs (99 atoms): 234 to 504 s each on 16 vCPUs (AMD EPYC, Intel Xeon).", "melt and quench of the insulator on the channel with PET-MAD, 10 runs (236 atoms): 551 to 1,412 s each on 16 vCPUs (AMD EPYC, Intel Xeon).", "r²SCAN relaxation of the stack in our DFT code, 10 runs (236 atoms): 270 to 757 s each on 16 vCPUs (AMD EPYC, Intel Xeon)."]}